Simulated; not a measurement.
{"material": "amorphous B₀.₇In₀.₃O₁.₅ on GaN", "family": "amorphous insulators on GaN and silicon carbide", "design": {"channel": "GaN", "host": "B", "guest": "In", "share": 0.3, "nitrogen": 0}, "what": "one periodic stack of amorphous B₀.₇In₀.₃O₁.₅ and GaN(0001), with two interfaces", "formula": "Ga120In16B38H18N120O90", "method": "Quenched from the melt with the learned potential PET-MAD, and partly relaxed in r²SCAN with the channel's inner planes held. The barriers use this stack's line-up, HSE06 edges for the channel, and dielectric-dependent PBE0 edges for the vibrating glass. The channel is two mirrored halves, whose backs are capped with hydrogen and face each other across a gap.", "check_against_measurements": {"summary": "Barriers for holes were compared with 18 photoemission values from three groups, mostly of simple oxides on GaN. A change of insulator within one group's values was 0.63 eV off, against 1.03 eV for predicting no change, but among the metal oxides alone it was hardly better than predicting no change. Barriers for electrons failed the same check (1.6 eV off, no better than no change), and oxynitrides, the interface's own dipole and the other properties are unchecked.", "properties": {"barrier for holes": {"bar": "missed, with an error in a change of 0.63 eV, where 0.5 was allowed and predicting no change gives 1.03", "least_change_taken_as_resolved": "0.65 eV"}}, "failed": {"barrier for electrons": "an error in a change of 1.63 eV, against a bar of 0.50 and 1.60 for predicting no change"}}, "known_limit": "Against 12 measured cases on GaN and SiC, ten of this method's conduction edges were within about 0.8 eV, as often high as low. MgO's was about 3 eV too low, and that of an oxide of Al and Ti 1.5 eV too high. So a change in the barrier for electrons between insulators was no better than predicting none.", "caveats": ["By our own rule, a cell is partly crystallised if its cations' strongest Bragg peak is over half a perfect crystal's. Glassy ones have 0.15 to 0.4 of it, and some lie between.", "The hybrid's gaps of these glasses can miss those of real films by about 2 eV either way. Silica's is 9.9 eV against a measured 8.9 (Afanas'ev and Stesmans, 2000), and MgO's barriers on GaN are 2.3 eV for holes and 0.1 for electrons, against a measured 1.2 and 2.8 (Supardan and colleagues, 2019)."], "quench_ps": 13.8, "partly_crystallised": false, "strongest_bragg_peak_of_the_cations": 0.156, "barriers_ev": {"electrons": 1.309, "holes": 1.889}, "r2scan_gap_at_one_k_point_ev": 2.419, "largest_force_left_ev_angstrom": 0.049, "structure_from_learned_potential": {"lattice_angstrom": [[9.567, 5.524, 0.0], [-9.567, 5.524, 0.0], [0.0, 0.0, 47.286]], "sites_fractional": [["Ga", 0.0008, 0.5019, 0.5932], ["Ga", 0.1628, 0.8335, 0.5933], ["Ga", 0.0063, 0.0008, 0.5949], ["Ga", 0.1644, 0.3315, 0.5925], ["Ga", 0.3368, 0.6758, 0.5924], ["Ga", 0.3367, 0.1673, 0.5934], ["Ga", 0.5027, 0.4987, 0.5931], ["Ga", 0.6685, 0.831, 0.5912], ["Ga", 0.5041, 0.0003, 0.5915], ["Ga", 0.6666, 0.3397, 0.593], ["Ga", 0.8271, 0.6692, 0.5945], ["Ga", 0.8328, 0.1699, 0.5936], ["N", 0.1672, 0.6692, 0.5798], ["N", 0.3341, 0.9966, 0.5804], ["N", 0.1696, 0.1666, 0.5797], ["N", 0.333, 0.5032, 0.5818], ["N", 0.5044, 0.8358, 0.5782], ["N", 0.4983, 0.3315, 0.5782], ["N", 0.6635, 0.6636, 0.5778], ["N", 0.8383, 0.0043, 0.5815], ["N", 0.6668, 0.1708, 0.5797], ["N", 0.8355, 0.5058, 0.5804], ["N", 0.997, 0.8319, 0.5794], ["N", 0.9978, 0.3337, 0.5794], ["Ga", 0.1664, 0.6671, 0.5385], ["Ga", 0.3331, 0.9994, 0.5387], ["Ga", 0.167, 0.1659, 0.5387], ["Ga", 0.3338, 0.5004, 0.5391], ["Ga", 0.5006, 0.8335, 0.5376], ["Ga", 0.4996, 0.3328, 0.538], ["Ga", 0.6666, 0.6657, 0.5378], ["Ga", 0.835, 0.0011, 0.5392], ["Ga", 0.6669, 0.1677, 0.5384], ["Ga", 0.8337, 0.5015, 0.539], ["Ga", 0.999, 0.8327, 0.5387], ["Ga", 0.9993, 0.3334, 0.5384], ["N", 0.0, 0.5, 0.5249], ["N", 0.1667, 0.8333, 0.5249], ["N", 0.0, 0.0, 0.5249], ["N", 0.1667, 0.3333, 0.5249], ["N", 0.3333, 0.6667, 0.5249], ["N", 0.3333, 0.1667, 0.5249], ["N", 0.5, 0.5, 0.5249], ["N", 0.6667, 0.8333, 0.5249], ["N", 0.5, 0.0, 0.5249], ["N", 0.6667, 0.3333, 0.5249], ["N", 0.8333, 0.6667, 0.5249], ["N", 0.8333, 0.1667, 0.5249], ["Ga", 0.0, 0.5, 0.4835], ["Ga", 0.1667, 0.8333, 0.4835], ["Ga", 0.0, 0.0, 0.4835], ["Ga", 0.1667, 0.3333, 0.4835], ["Ga", 0.3333, 0.6667, 0.4835], ["Ga", 0.3333, 0.1667, 0.4835], ["Ga", 0.5, 0.5, 0.4835], ["Ga", 0.6667, 0.8333, 0.4835], ["Ga", 0.5, 0.0, 0.4835], ["Ga", 0.6667, 0.3333, 0.4835], ["Ga", 0.8333, 0.6667, 0.4835], ["Ga", 0.8333, 0.1667, 0.4835], ["N", 0.1667, 0.6667, 0.47], ["N", 0.3333, 1.0, 0.47], ["N", 0.1667, 0.1667, 0.47], ["N", 0.3333, 0.5, 0.47], ["N", 0.5, 0.8333, 0.47], ["N", 0.5, 0.3333, 0.47], ["N", 0.6667, 0.6667, 0.47], ["N", 0.8333, 1.0, 0.47], ["N", 0.6667, 0.1667, 0.47], ["N", 0.8333, 0.5, 0.47], ["N", 0.0, 0.8333, 0.47], ["N", 1.0, 0.3333, 0.47], ["Ga", 0.1667, 0.6667, 0.4286], ["Ga", 0.3333, 1.0, 0.4286], ["Ga", 0.1667, 0.1667, 0.4286], ["Ga", 0.3333, 0.5, 0.4286], ["Ga", 0.5, 0.8333, 0.4286], ["Ga", 0.5, 0.3333, 0.4286], ["Ga", 0.6667, 0.6667, 0.4286], ["Ga", 0.8333, 1.0, 0.4286], ["Ga", 0.6667, 0.1667, 0.4286], ["Ga", 0.8333, 0.5, 0.4286], ["Ga", 0.0, 0.8333, 0.4286], ["Ga", 1.0, 0.3333, 0.4286], ["N", 0.0, 0.5, 0.4151], ["N", 0.1667, 0.8333, 0.4151], ["N", 0.0, 0.0, 0.4151], ["N", 0.1667, 0.3333, 0.4151], ["N", 0.3333, 0.6667, 0.4151], ["N", 0.3333, 0.1667, 0.4151], ["N", 0.5, 0.5, 0.4151], ["N", 0.6667, 0.8333, 0.4151], ["N", 0.5, 0.0, 0.4151], ["N", 0.6667, 0.3333, 0.4151], ["N", 0.8333, 0.6667, 0.4151], ["N", 0.8333, 0.1667, 0.4151], ["Ga", 0.0, 0.5, 0.3737], ["Ga", 0.1667, 0.8333, 0.3737], ["Ga", 0.0, 0.0, 0.3737], ["Ga", 0.1667, 0.3333, 0.3737], ["Ga", 0.3333, 0.6667, 0.3737], ["Ga", 0.3333, 0.1667, 0.3737], ["Ga", 0.5, 0.5, 0.3737], ["Ga", 0.6667, 0.8333, 0.3737], ["Ga", 0.5, 0.0, 0.3737], ["Ga", 0.6667, 0.3333, 0.3737], ["Ga", 0.8333, 0.6667, 0.3737], ["Ga", 0.8333, 0.1667, 0.3737], ["N", 0.1667, 0.6667, 0.3601], ["N", 0.3333, 1.0, 0.3601], ["N", 0.1667, 0.1667, 0.3601], ["N", 0.3333, 0.5, 0.3601], ["N", 0.5, 0.8333, 0.3601], ["N", 0.5, 0.3333, 0.3601], ["N", 0.6667, 0.6667, 0.3601], ["N", 0.8333, 1.0, 0.3601], ["N", 0.6667, 0.1667, 0.3601], ["N", 0.8333, 0.5, 0.3601], ["N", 0.0, 0.8333, 0.3601], ["N", 1.0, 0.3333, 0.3601], ["H", 0.3333, 1.0, 0.3386], ["H", 0.1667, 0.1667, 0.3386], ["H", 0.3333, 0.5, 0.3386], ["H", 0.5, 0.8333, 0.3386], ["H", 0.6667, 0.6667, 0.3386], ["H", 0.6667, 0.1667, 0.3386], ["H", 0.8333, 0.5, 0.3386], ["H", 0.0, 0.8333, 0.3386], ["H", 1.0, 0.3333, 0.3386], ["Ga", 0.9974, 0.4987, 0.9996], ["Ga", 0.1606, 0.8324, 0.9996], ["Ga", 0.9999, 0.9948, 0.0007], ["Ga", 0.1647, 0.3294, 0.0009], ["Ga", 0.3313, 0.6655, 0.9994], ["Ga", 0.3348, 0.1645, 0.0], ["Ga", 0.4993, 0.4976, 0.0009], ["Ga", 0.6701, 0.8294, 0.9994], ["Ga", 0.4948, 0.9908, 0.9975], ["Ga", 0.6605, 0.3225, 0.0022], ["Ga", 0.8292, 0.6567, 0.0017], ["Ga", 0.8354, 0.164, 0.0009], ["N", 0.1646, 0.667, 0.0128], ["N", 0.3328, 0.9955, 0.0128], ["N", 0.1672, 0.1627, 0.0135], ["N", 0.3313, 0.4984, 0.0134], ["N", 0.5019, 0.8298, 0.0124], ["N", 0.4983, 0.3312, 0.0146], ["N", 0.666, 0.6628, 0.0141], ["N", 0.8346, 0.9965, 0.0136], ["N", 0.6628, 0.1554, 0.0133], ["N", 0.828, 0.4894, 0.0147], ["N", 0.9934, 0.8263, 0.0143], ["N", 0.9997, 0.3337, 0.0136], ["Ga", 0.1665, 0.6669, 0.0543], ["Ga", 0.3339, 0.9994, 0.0543], ["Ga", 0.1672, 0.1663, 0.0548], ["Ga", 0.3332, 0.5002, 0.0547], ["Ga", 0.5006, 0.8333, 0.0541], ["Ga", 0.4997, 0.3333, 0.0553], ["Ga", 0.6667, 0.6664, 0.0551], ["Ga", 0.8335, 0.9992, 0.0548], ["Ga", 0.6658, 0.1643, 0.0547], ["Ga", 0.833, 0.4985, 0.0554], ["Ga", 0.9994, 0.8325, 0.0552], ["Ga", 0.0, 0.3339, 0.0549], ["N", 0.0, 0.5, 0.0685], ["N", 0.1667, 0.8333, 0.0685], ["N", 0.0, 0.0, 0.0685], ["N", 0.1667, 0.3333, 0.0685], ["N", 0.3333, 0.6667, 0.0685], ["N", 0.3333, 0.1667, 0.0685], ["N", 0.5, 0.5, 0.0685], ["N", 0.6667, 0.8333, 0.0685], ["N", 0.5, 0.0, 0.0685], ["N", 0.6667, 0.3333, 0.0685], ["N", 0.8333, 0.6667, 0.0685], ["N", 0.8333, 0.1667, 0.0685], ["Ga", 0.0, 0.5, 0.1098], ["Ga", 0.1667, 0.8333, 0.1098], ["Ga", 0.0, 0.0, 0.1098], ["Ga", 0.1667, 0.3333, 0.1098], ["Ga", 0.3333, 0.6667, 0.1098], ["Ga", 0.3333, 0.1667, 0.1098], ["Ga", 0.5, 0.5, 0.1098], ["Ga", 0.6667, 0.8333, 0.1098], ["Ga", 0.5, 0.0, 0.1098], ["Ga", 0.6667, 0.3333, 0.1098], ["Ga", 0.8333, 0.6667, 0.1098], ["Ga", 0.8333, 0.1667, 0.1098], ["N", 0.1667, 0.6667, 0.1234], ["N", 0.3333, 1.0, 0.1234], ["N", 0.1667, 0.1667, 0.1234], ["N", 0.3333, 0.5, 0.1234], ["N", 0.5, 0.8333, 0.1234], ["N", 0.5, 0.3333, 0.1234], ["N", 0.6667, 0.6667, 0.1234], ["N", 0.8333, 1.0, 0.1234], ["N", 0.6667, 0.1667, 0.1234], ["N", 0.8333, 0.5, 0.1234], ["N", 0.0, 0.8333, 0.1234], ["N", 1.0, 0.3333, 0.1234], ["Ga", 0.1667, 0.6667, 0.1648], ["Ga", 0.3333, 1.0, 0.1648], ["Ga", 0.1667, 0.1667, 0.1648], ["Ga", 0.3333, 0.5, 0.1648], ["Ga", 0.5, 0.8333, 0.1648], ["Ga", 0.5, 0.3333, 0.1648], ["Ga", 0.6667, 0.6667, 0.1648], ["Ga", 0.8333, 1.0, 0.1648], ["Ga", 0.6667, 0.1667, 0.1648], ["Ga", 0.8333, 0.5, 0.1648], ["Ga", 0.0, 0.8333, 0.1648], ["Ga", 1.0, 0.3333, 0.1648], ["N", 0.0, 0.5, 0.1783], ["N", 0.1667, 0.8333, 0.1783], ["N", 0.0, 0.0, 0.1783], ["N", 0.1667, 0.3333, 0.1783], ["N", 0.3333, 0.6667, 0.1783], ["N", 0.3333, 0.1667, 0.1783], ["N", 0.5, 0.5, 0.1783], ["N", 0.6667, 0.8333, 0.1783], ["N", 0.5, 0.0, 0.1783], ["N", 0.6667, 0.3333, 0.1783], ["N", 0.8333, 0.6667, 0.1783], ["N", 0.8333, 0.1667, 0.1783], ["Ga", 0.0, 0.5, 0.2197], ["Ga", 0.1667, 0.8333, 0.2197], ["Ga", 0.0, 0.0, 0.2197], ["Ga", 0.1667, 0.3333, 0.2197], ["Ga", 0.3333, 0.6667, 0.2197], ["Ga", 0.3333, 0.1667, 0.2197], ["Ga", 0.5, 0.5, 0.2197], ["Ga", 0.6667, 0.8333, 0.2197], ["Ga", 0.5, 0.0, 0.2197], ["Ga", 0.6667, 0.3333, 0.2197], ["Ga", 0.8333, 0.6667, 0.2197], ["Ga", 0.8333, 0.1667, 0.2197], ["N", 0.1667, 0.6667, 0.2332], ["N", 0.3333, 1.0, 0.2332], ["N", 0.1667, 0.1667, 0.2332], ["N", 0.3333, 0.5, 0.2332], ["N", 0.5, 0.8333, 0.2332], ["N", 0.5, 0.3333, 0.2332], ["N", 0.6667, 0.6667, 0.2332], ["N", 0.8333, 1.0, 0.2332], ["N", 0.6667, 0.1667, 0.2332], ["N", 0.8333, 0.5, 0.2332], ["N", 0.0, 0.8333, 0.2332], ["N", 1.0, 0.3333, 0.2332], ["H", 0.3333, 1.0, 0.2548], ["H", 0.1667, 0.1667, 0.2548], ["H", 0.3333, 0.5, 0.2548], ["H", 0.5, 0.8333, 0.2548], ["H", 0.6667, 0.6667, 0.2548], ["H", 0.6667, 0.1667, 0.2548], ["H", 0.8333, 0.5, 0.2548], ["H", 0.0, 0.8333, 0.2548], ["H", 1.0, 0.3333, 0.2548], ["O", 0.3407, 0.1391, 0.6309], ["B", 0.8964, 0.9983, 0.7388], ["B", 0.4934, 0.2453, 0.9502], ["B", 0.9215, 0.6918, 0.681], ["O", 0.1568, 0.6353, 0.805], ["O", 0.954, 0.5202, 0.7475], ["O", 0.8196, 0.6117, 0.9633], ["B", 0.3015, 0.2124, 0.832], ["B", 0.5538, 0.3821, 0.6417], ["O", 0.9617, 0.5947, 0.6793], ["O", 0.076, 0.3604, 0.7362], ["O", 0.2002, 0.616, 0.7402], ["O", 0.7767, 0.2704, 0.8085], ["O", 0.1466, 0.4988, 0.6783], ["B", 0.492, 0.2334, 0.7227], ["B", 0.735, 0.8299, 0.9348], ["B", 0.655, 0.1803, 0.797], ["O", 0.9582, 0.6793, 0.8853], ["O", 0.4943, 0.4951, 0.962], ["B", 0.0796, 0.6242, 0.7395], ["In", 0.6435, 0.5239, 0.9318], ["O", 0.141, 0.8604, 0.8626], ["B", 0.4682, 0.8447, 0.645], ["O", 0.0902, 0.7481, 0.7306], ["O", 0.6825, 0.7308, 0.6721], ["O", 0.6188, 0.2721, 0.9638], ["O", 0.3445, 0.6104, 0.9066], ["O", 0.5385, 0.8975, 0.7409], ["B", 0.2341, 0.4518, 0.686], ["B", 0.6915, 0.9259, 0.8966], ["O", 0.6791, 0.6856, 0.8265], ["In", 0.4535, 0.4582, 0.734], ["In", 0.3334, 0.0495, 0.7924], ["B", 0.3656, 0.1829, 0.6581], ["O", 0.4552, 0.4792, 0.9036], ["In", 0.3339, 0.6747, 0.7816], ["B", 0.049, 0.8765, 0.6451], ["O", 0.8349, 0.2311, 0.749], ["O", 0.8914, 0.0547, 0.713], ["O", 0.3628, 0.2313, 0.7217], ["O", 0.1585, 0.3246, 0.9621], ["O", 0.7917, 0.182, 0.6329], ["O", 0.8237, 0.0129, 0.7609], ["O", 0.329, 0.2525, 0.8035], ["B", 0.4317, 0.3895, 0.7946], ["O", 0.3216, 0.3021, 0.8522], ["O", 0.3896, 0.977, 0.8587], ["B", 0.5248, 0.9511, 0.7649], ["O", 0.1255, 0.8185, 0.633], ["O", 0.4733, 0.8225, 0.6721], ["O", 0.5361, 0.1816, 0.7984], ["In", 0.9291, 0.3517, 0.6618], ["In", 0.5408, 0.8487, 0.8509], ["B", 0.5477, 0.6357, 0.8172], ["B", 0.1865, 0.8552, 0.7142], ["O", 0.0264, 0.9718, 0.6325], ["O", 0.9184, 0.5578, 0.825], ["In", 0.3598, 0.7986, 0.9267], ["O", 0.991, 0.3139, 0.9085], ["O", 0.0974, 0.2675, 0.6281], ["B", 0.1043, 0.7677, 0.8849], ["O", 0.6164, 0.0552, 0.8436], ["In", 0.5033, 0.9681, 0.702], ["O", 0.4937, 0.7291, 0.8127], ["B", 0.7804, 0.1075, 0.7615], ["O", 0.024, 0.5057, 0.6314], ["O", 0.5082, 0.4659, 0.6306], ["O", 0.6969, 0.8078, 0.9617], ["O", 0.0067, 0.1892, 0.6725], ["O", 0.1667, 0.181, 0.9106], ["O", 0.775, 0.961, 0.9213], ["B", 0.1267, 0.2693, 0.6553], ["O", 0.405, 0.8962, 0.7809], ["O", 0.4982, 0.1176, 0.7268], ["O", 0.2648, 0.0708, 0.8347], ["O", 0.6056, 0.6427, 0.7184], ["O", 0.9771, 0.5162, 0.9613], ["O", 0.5242, 0.2987, 0.9231], ["B", 0.6902, 0.6732, 0.6966], ["O", 0.725, 0.5081, 0.8777], ["O", 0.2495, 0.36, 0.6687], ["O", 0.3502, 0.7481, 0.6296], ["O", 0.8312, 0.5103, 0.9225], ["B", 0.0361, 0.5942, 0.8147], ["O", 0.8981, 0.4322, 0.8805], ["O", 0.0964, 0.9411, 0.9194], ["O", 0.1401, 0.8601, 0.9619], ["In", 0.436, 0.2922, 0.8843], ["O", 0.658, 0.3617, 0.6311], ["In", 0.7622, 0.3688, 0.8444], ["O", 0.1489, 0.9628, 0.7734], ["B", 0.1752, 0.0666, 0.9058], ["O", 0.7939, 0.6909, 0.6321], ["B", 0.9415, 0.3176, 0.7303], ["B", 0.0127, 0.1281, 0.6979], ["B", 0.2642, 0.989, 0.8615], ["B", 0.8887, 0.5503, 0.9497], ["O", 0.7247, 0.7276, 0.9164], ["B", 0.8803, 0.317, 0.8987], ["B", 0.0868, 0.9312, 0.9485], ["O", 0.7395, 0.9026, 0.8717], ["In", 0.1697, 0.6825, 0.6596], ["In", 0.6708, 0.1228, 0.9389], ["O", 0.8424, 0.158, 0.9623], ["O", 0.3258, 0.6612, 0.9607], ["O", 0.2784, 0.076, 0.887], ["O", 0.1331, 0.1505, 0.7088], ["O", 0.6472, 0.7987, 0.6289], ["O", 0.2652, 0.845, 0.6939], ["O", 0.3041, 0.4988, 0.7606], ["B", 0.7096, 0.7371, 0.6436], ["O", 0.452, 0.4999, 0.8111], ["O", 0.4838, 0.3046, 0.6657], ["B", 0.8615, 0.5379, 0.8918], ["O", 0.5015, 0.4014, 0.7711], ["In", 0.3191, 0.4838, 0.9416], ["O", 0.5527, 0.9828, 0.6315], ["O", 0.5062, 0.6541, 0.8687], ["O", 0.5585, 0.905, 0.8992], ["O", 0.8853, 0.3362, 0.705], ["O", 0.2961, 0.4873, 0.7121], ["O", 0.2731, 0.0976, 0.6782], ["B", 0.5218, 0.0878, 0.8539], ["B", 0.099, 0.9553, 0.7478], ["O", 0.5564, 0.2258, 0.8583], ["O", 0.7429, 0.2168, 0.9019], ["In", 0.7333, 0.701, 0.8688], ["In", 0.8049, 0.4676, 0.7174], ["O", 0.0193, 0.9961, 0.9613], ["O", 0.8045, 0.646, 0.6987], ["O", 0.5984, 0.3691, 0.7215], ["O", 0.1933, 0.7569, 0.9027], ["In", 0.0043, 0.1713, 0.9351], ["B", 0.211, 0.4866, 0.7377], ["B", 0.2459, 0.1268, 0.7055], ["O", 0.4892, 0.9689, 0.9569], ["B", 0.4337, 0.5836, 0.8916], ["O", 0.6534, 0.0684, 0.7776], ["O", 0.9667, 0.9286, 0.7426], ["O", 0.3654, 0.1784, 0.9615], ["B", 0.6671, 0.0962, 0.6473], ["O", 0.6552, 0.1191, 0.6741], ["O", 0.9939, 0.8269, 0.6721], ["O", 0.1898, 0.9791, 0.7229]]}, "structure_after_r2scan": {"lattice_angstrom": [[9.567, 5.524, 0.0], [-9.567, 5.524, 0.0], [0.0, 0.0, 47.286]], "sites_fractional": [["Ga", 0.0001, 0.5021, 0.5946], ["Ga", 0.1626, 0.8341, 0.5938], ["Ga", 0.0061, 0.0022, 0.5934], ["Ga", 0.1667, 0.334, 0.5923], ["Ga", 0.3364, 0.6767, 0.5923], ["Ga", 0.3363, 0.1674, 0.5933], ["Ga", 0.5037, 0.4994, 0.5929], ["Ga", 0.6678, 0.831, 0.5913], ["Ga", 0.5041, 0.001, 0.5911], ["Ga", 0.6684, 0.3403, 0.5926], ["Ga", 0.828, 0.6712, 0.595], ["Ga", 0.8324, 0.1686, 0.5927], ["N", 0.1657, 0.669, 0.5802], ["N", 0.3336, 0.9972, 0.5805], ["N", 0.171, 0.1694, 0.5794], ["N", 0.3351, 0.5053, 0.5816], ["N", 0.5043, 0.8366, 0.5781], ["N", 0.4989, 0.3315, 0.5784], ["N", 0.6648, 0.6646, 0.5779], ["N", 0.8373, 0.0033, 0.5807], ["N", 0.667, 0.171, 0.5795], ["N", 0.8366, 0.5075, 0.5806], ["N", 0.9977, 0.8323, 0.5794], ["N", 0.9987, 0.3347, 0.5799], ["Ga", 0.1657, 0.6669, 0.5388], ["Ga", 0.3328, 0.9994, 0.5387], ["Ga", 0.1674, 0.1667, 0.5385], ["Ga", 0.3342, 0.5009, 0.539], ["Ga", 0.5006, 0.8335, 0.5375], ["Ga", 0.4997, 0.3329, 0.5381], ["Ga", 0.6669, 0.6658, 0.5378], ["Ga", 0.8345, 0.0007, 0.5388], ["Ga", 0.6668, 0.1679, 0.5382], ["Ga", 0.8343, 0.5021, 0.5392], ["Ga", 0.999, 0.8323, 0.5387], ["Ga", 0.9996, 0.334, 0.5386], ["N", 0.0, 0.5, 0.5249], ["N", 0.1667, 0.8333, 0.5249], ["N", 0.0, 0.0, 0.5249], ["N", 0.1667, 0.3333, 0.5249], ["N", 0.3333, 0.6667, 0.5249], ["N", 0.3333, 0.1667, 0.5249], ["N", 0.5, 0.5, 0.5249], ["N", 0.6667, 0.8333, 0.5249], ["N", 0.5, 0.0, 0.5249], ["N", 0.6667, 0.3333, 0.5249], ["N", 0.8333, 0.6667, 0.5249], ["N", 0.8333, 0.1667, 0.5249], ["Ga", 0.0, 0.5, 0.4835], ["Ga", 0.1667, 0.8333, 0.4835], ["Ga", 0.0, 0.0, 0.4835], ["Ga", 0.1667, 0.3333, 0.4835], ["Ga", 0.3333, 0.6667, 0.4835], ["Ga", 0.3333, 0.1667, 0.4835], ["Ga", 0.5, 0.5, 0.4835], ["Ga", 0.6667, 0.8333, 0.4835], ["Ga", 0.5, 0.0, 0.4835], ["Ga", 0.6667, 0.3333, 0.4835], ["Ga", 0.8333, 0.6667, 0.4835], ["Ga", 0.8333, 0.1667, 0.4835], ["N", 0.1667, 0.6667, 0.47], ["N", 0.3333, 1.0, 0.47], ["N", 0.1667, 0.1667, 0.47], ["N", 0.3333, 0.5, 0.47], ["N", 0.5, 0.8333, 0.47], ["N", 0.5, 0.3333, 0.47], ["N", 0.6667, 0.6667, 0.47], ["N", 0.8333, 1.0, 0.47], ["N", 0.6667, 0.1667, 0.47], ["N", 0.8333, 0.5, 0.47], ["N", 0.0, 0.8333, 0.47], ["N", 1.0, 0.3333, 0.47], ["Ga", 0.1667, 0.6667, 0.4286], ["Ga", 0.3333, 1.0, 0.4286], ["Ga", 0.1667, 0.1667, 0.4286], ["Ga", 0.3333, 0.5, 0.4286], ["Ga", 0.5, 0.8333, 0.4286], ["Ga", 0.5, 0.3333, 0.4286], ["Ga", 0.6667, 0.6667, 0.4286], ["Ga", 0.8333, 1.0, 0.4286], ["Ga", 0.6667, 0.1667, 0.4286], ["Ga", 0.8333, 0.5, 0.4286], ["Ga", 0.0, 0.8333, 0.4286], ["Ga", 1.0, 0.3333, 0.4286], ["N", 0.0, 0.5, 0.4151], ["N", 0.1667, 0.8333, 0.4151], ["N", 0.0, 0.0, 0.4151], ["N", 0.1667, 0.3333, 0.4151], ["N", 0.3333, 0.6667, 0.4151], ["N", 0.3333, 0.1667, 0.4151], ["N", 0.5, 0.5, 0.4151], ["N", 0.6667, 0.8333, 0.4151], ["N", 0.5, 0.0, 0.4151], ["N", 0.6667, 0.3333, 0.4151], ["N", 0.8333, 0.6667, 0.4151], ["N", 0.8333, 0.1667, 0.4151], ["Ga", 0.0, 0.5, 0.3737], ["Ga", 0.1667, 0.8333, 0.3737], ["Ga", 0.0, 0.0, 0.3737], ["Ga", 0.1667, 0.3333, 0.3737], ["Ga", 0.3333, 0.6667, 0.3737], ["Ga", 0.3333, 0.1667, 0.3737], ["Ga", 0.5, 0.5, 0.3737], ["Ga", 0.6667, 0.8333, 0.3737], ["Ga", 0.5, 0.0, 0.3737], ["Ga", 0.6667, 0.3333, 0.3737], ["Ga", 0.8333, 0.6667, 0.3737], ["Ga", 0.8333, 0.1667, 0.3737], ["N", 0.1667, 0.6667, 0.3601], ["N", 0.3333, 1.0, 0.3601], ["N", 0.1667, 0.1667, 0.3601], ["N", 0.3333, 0.5, 0.3601], ["N", 0.5, 0.8333, 0.3601], ["N", 0.5, 0.3333, 0.3601], ["N", 0.6667, 0.6667, 0.3601], ["N", 0.8333, 1.0, 0.3601], ["N", 0.6667, 0.1667, 0.3601], ["N", 0.8333, 0.5, 0.3601], ["N", 0.0, 0.8333, 0.3601], ["N", 1.0, 0.3333, 0.3601], ["H", 0.3333, 1.0, 0.3386], ["H", 0.1667, 0.1667, 0.3386], ["H", 0.3333, 0.5, 0.3386], ["H", 0.5, 0.8333, 0.3386], ["H", 0.6667, 0.6667, 0.3386], ["H", 0.6667, 0.1667, 0.3386], ["H", 0.8333, 0.5, 0.3386], ["H", 0.0, 0.8333, 0.3386], ["H", 1.0, 0.3333, 0.3386], ["Ga", 0.9976, 0.5016, 0.999], ["Ga", 0.1635, 0.834, 0.0005], ["Ga", 0.0029, 0.9973, 0.0011], ["Ga", 0.1658, 0.3336, 0.0009], ["Ga", 0.33, 0.6661, 0.0007], ["Ga", 0.3364, 0.1684, 0.0], ["Ga", 0.4982, 0.5015, 0.0018], ["Ga", 0.6734, 0.8335, 0.9989], ["Ga", 0.4954, 0.9937, 0.9972], ["Ga", 0.6612, 0.3243, 0.0019], ["Ga", 0.8297, 0.6585, 0.0029], ["Ga", 0.8345, 0.1658, 0.0001], ["N", 0.1633, 0.6679, 0.0136], ["N", 0.334, 0.999, 0.013], ["N", 0.169, 0.167, 0.0136], ["N", 0.3308, 0.5005, 0.0144], ["N", 0.5035, 0.8321, 0.012], ["N", 0.4999, 0.335, 0.0146], ["N", 0.6674, 0.6671, 0.0142], ["N", 0.8374, 0.0001, 0.0134], ["N", 0.6628, 0.157, 0.0133], ["N", 0.8286, 0.4905, 0.0148], ["N", 0.9961, 0.828, 0.0144], ["N", 0.999, 0.3358, 0.0132], ["Ga", 0.1657, 0.6667, 0.0548], ["Ga", 0.3343, 0.0001, 0.0544], ["Ga", 0.1675, 0.1671, 0.0548], ["Ga", 0.3328, 0.5001, 0.0552], ["Ga", 0.5011, 0.8339, 0.054], ["Ga", 0.5, 0.3336, 0.0553], ["Ga", 0.6667, 0.6673, 0.0552], ["Ga", 0.8338, 0.9999, 0.0547], ["Ga", 0.6658, 0.1644, 0.0546], ["Ga", 0.833, 0.4982, 0.0554], ["Ga", 0.9999, 0.8329, 0.0554], ["Ga", 0.9997, 0.3341, 0.0545], ["N", 0.0, 0.5, 0.0685], ["N", 0.1667, 0.8333, 0.0685], ["N", 0.0, 0.0, 0.0685], ["N", 0.1667, 0.3333, 0.0685], ["N", 0.3333, 0.6667, 0.0685], ["N", 0.3333, 0.1667, 0.0685], ["N", 0.5, 0.5, 0.0685], ["N", 0.6667, 0.8333, 0.0685], ["N", 0.5, 0.0, 0.0685], ["N", 0.6667, 0.3333, 0.0685], ["N", 0.8333, 0.6667, 0.0685], ["N", 0.8333, 0.1667, 0.0685], ["Ga", 0.0, 0.5, 0.1098], ["Ga", 0.1667, 0.8333, 0.1098], ["Ga", 0.0, 0.0, 0.1098], ["Ga", 0.1667, 0.3333, 0.1098], ["Ga", 0.3333, 0.6667, 0.1098], ["Ga", 0.3333, 0.1667, 0.1098], ["Ga", 0.5, 0.5, 0.1098], ["Ga", 0.6667, 0.8333, 0.1098], ["Ga", 0.5, 0.0, 0.1098], ["Ga", 0.6667, 0.3333, 0.1098], ["Ga", 0.8333, 0.6667, 0.1098], ["Ga", 0.8333, 0.1667, 0.1098], ["N", 0.1667, 0.6667, 0.1234], ["N", 0.3333, 1.0, 0.1234], ["N", 0.1667, 0.1667, 0.1234], ["N", 0.3333, 0.5, 0.1234], ["N", 0.5, 0.8333, 0.1234], ["N", 0.5, 0.3333, 0.1234], ["N", 0.6667, 0.6667, 0.1234], ["N", 0.8333, 1.0, 0.1234], ["N", 0.6667, 0.1667, 0.1234], ["N", 0.8333, 0.5, 0.1234], ["N", 0.0, 0.8333, 0.1234], ["N", 1.0, 0.3333, 0.1234], ["Ga", 0.1667, 0.6667, 0.1648], ["Ga", 0.3333, 1.0, 0.1648], ["Ga", 0.1667, 0.1667, 0.1648], ["Ga", 0.3333, 0.5, 0.1648], ["Ga", 0.5, 0.8333, 0.1648], ["Ga", 0.5, 0.3333, 0.1648], ["Ga", 0.6667, 0.6667, 0.1648], ["Ga", 0.8333, 1.0, 0.1648], ["Ga", 0.6667, 0.1667, 0.1648], ["Ga", 0.8333, 0.5, 0.1648], ["Ga", 0.0, 0.8333, 0.1648], ["Ga", 1.0, 0.3333, 0.1648], ["N", 0.0, 0.5, 0.1783], ["N", 0.1667, 0.8333, 0.1783], ["N", 0.0, 0.0, 0.1783], ["N", 0.1667, 0.3333, 0.1783], ["N", 0.3333, 0.6667, 0.1783], ["N", 0.3333, 0.1667, 0.1783], ["N", 0.5, 0.5, 0.1783], ["N", 0.6667, 0.8333, 0.1783], ["N", 0.5, 0.0, 0.1783], ["N", 0.6667, 0.3333, 0.1783], ["N", 0.8333, 0.6667, 0.1783], ["N", 0.8333, 0.1667, 0.1783], ["Ga", 0.0, 0.5, 0.2197], ["Ga", 0.1667, 0.8333, 0.2197], ["Ga", 0.0, 0.0, 0.2197], ["Ga", 0.1667, 0.3333, 0.2197], ["Ga", 0.3333, 0.6667, 0.2197], ["Ga", 0.3333, 0.1667, 0.2197], ["Ga", 0.5, 0.5, 0.2197], ["Ga", 0.6667, 0.8333, 0.2197], ["Ga", 0.5, 0.0, 0.2197], ["Ga", 0.6667, 0.3333, 0.2197], ["Ga", 0.8333, 0.6667, 0.2197], ["Ga", 0.8333, 0.1667, 0.2197], ["N", 0.1667, 0.6667, 0.2332], ["N", 0.3333, 1.0, 0.2332], ["N", 0.1667, 0.1667, 0.2332], ["N", 0.3333, 0.5, 0.2332], ["N", 0.5, 0.8333, 0.2332], ["N", 0.5, 0.3333, 0.2332], ["N", 0.6667, 0.6667, 0.2332], ["N", 0.8333, 1.0, 0.2332], ["N", 0.6667, 0.1667, 0.2332], ["N", 0.8333, 0.5, 0.2332], ["N", 0.0, 0.8333, 0.2332], ["N", 1.0, 0.3333, 0.2332], ["H", 0.3333, 1.0, 0.2548], ["H", 0.1667, 0.1667, 0.2548], ["H", 0.3333, 0.5, 0.2548], ["H", 0.5, 0.8333, 0.2548], ["H", 0.6667, 0.6667, 0.2548], ["H", 0.6667, 0.1667, 0.2548], ["H", 0.8333, 0.5, 0.2548], ["H", 0.0, 0.8333, 0.2548], ["H", 1.0, 0.3333, 0.2548], ["O", 0.3477, 0.1451, 0.6311], ["B", 0.9088, 0.0273, 0.7404], ["B", 0.4984, 0.2595, 0.9508], ["B", 0.9365, 0.7341, 0.6828], ["O", 0.1613, 0.6683, 0.8043], ["O", 0.9667, 0.5157, 0.7425], ["O", 0.8152, 0.6155, 0.9646], ["B", 0.3203, 0.2467, 0.834], ["B", 0.5667, 0.3875, 0.6413], ["O", 0.9706, 0.6323, 0.6797], ["O", 0.0927, 0.3902, 0.736], ["O", 0.216, 0.6432, 0.7416], ["O", 0.7869, 0.2935, 0.8084], ["O", 0.1591, 0.5205, 0.6794], ["B", 0.5122, 0.2778, 0.7184], ["B", 0.7685, 0.8529, 0.935], ["B", 0.6638, 0.2064, 0.7968], ["O", 0.9497, 0.7024, 0.8821], ["O", 0.4911, 0.5172, 0.9635], ["B", 0.0909, 0.6382, 0.7392], ["In", 0.6436, 0.5487, 0.9344], ["O", 0.1486, 0.8983, 0.8657], ["B", 0.4592, 0.8509, 0.6448], ["O", 0.0845, 0.7544, 0.7331], ["O", 0.6772, 0.731, 0.6722], ["O", 0.6189, 0.2747, 0.9638], ["O", 0.3711, 0.6611, 0.9093], ["O", 0.5434, 0.9296, 0.7402], ["B", 0.2523, 0.4829, 0.6877], ["B", 0.7584, 0.9712, 0.8968], ["O", 0.7007, 0.7487, 0.8291], ["In", 0.477, 0.5031, 0.7358], ["In", 0.3404, 0.074, 0.795], ["B", 0.3717, 0.1967, 0.6576], ["O", 0.4628, 0.5129, 0.9051], ["In", 0.3428, 0.7045, 0.7827], ["B", 0.058, 0.8984, 0.6448], ["O", 0.8502, 0.2705, 0.7503], ["O", 0.9041, 0.0776, 0.7135], ["O", 0.3826, 0.2763, 0.7189], ["O", 0.1617, 0.3401, 0.9622], ["O", 0.7965, 0.1747, 0.6321], ["O", 0.835, 0.048, 0.7612], ["O", 0.3469, 0.284, 0.8053], ["B", 0.4562, 0.414, 0.7955], ["O", 0.3456, 0.3398, 0.8539], ["O", 0.396, 0.998, 0.8597], ["B", 0.5342, 0.9819, 0.7647], ["O", 0.1294, 0.8318, 0.6338], ["O", 0.4539, 0.831, 0.6723], ["O", 0.545, 0.2073, 0.7998], ["In", 0.9302, 0.3442, 0.6617], ["In", 0.6043, 0.881, 0.8484], ["B", 0.5718, 0.6664, 0.8173], ["B", 0.1881, 0.8728, 0.7192], ["O", 0.0365, 0.9907, 0.6308], ["O", 0.922, 0.5816, 0.8249], ["In", 0.3047, 0.7992, 0.9338], ["O", 0.993, 0.329, 0.9075], ["O", 0.1274, 0.2971, 0.6297], ["B", 0.099, 0.7901, 0.8845], ["O", 0.6246, 0.07, 0.8435], ["In", 0.4984, 0.9874, 0.7015], ["O", 0.4997, 0.7401, 0.8121], ["B", 0.7937, 0.1445, 0.7609], ["O", 0.0181, 0.5081, 0.6332], ["O", 0.5213, 0.4711, 0.6302], ["O", 0.7144, 0.833, 0.9609], ["O", 0.0281, 0.2143, 0.6734], ["O", 0.1787, 0.2049, 0.9127], ["O", 0.8429, 0.985, 0.921], ["B", 0.1522, 0.2987, 0.6569], ["O", 0.4165, 0.9251, 0.7816], ["O", 0.5232, 0.1648, 0.7206], ["O", 0.2792, 0.1044, 0.8372], ["O", 0.6282, 0.6908, 0.7214], ["O", 0.9774, 0.5274, 0.9607], ["O", 0.5276, 0.3301, 0.9254], ["B", 0.7051, 0.7073, 0.6987], ["O", 0.7214, 0.5182, 0.8769], ["O", 0.2711, 0.3895, 0.6714], ["O", 0.345, 0.7532, 0.6289], ["O", 0.84, 0.5439, 0.9218], ["B", 0.041, 0.6231, 0.8146], ["O", 0.908, 0.4595, 0.8809], ["O", 0.139, 0.9715, 0.9211], ["O", 0.1592, 0.8602, 0.9612], ["In", 0.4729, 0.335, 0.8839], ["O", 0.6688, 0.3639, 0.631], ["In", 0.7724, 0.3875, 0.8446], ["O", 0.1487, 0.9904, 0.7792], ["B", 0.2028, 0.1006, 0.9079], ["O", 0.8012, 0.7025, 0.6327], ["B", 0.9603, 0.3752, 0.7332], ["B", 0.0263, 0.1561, 0.6998], ["B", 0.2801, 0.0228, 0.8638], ["B", 0.8887, 0.5629, 0.9494], ["O", 0.7448, 0.746, 0.9168], ["B", 0.8846, 0.3441, 0.9005], ["B", 0.1119, 0.9447, 0.9493], ["O", 0.7959, 0.9404, 0.8715], ["In", 0.1733, 0.6981, 0.6613], ["In", 0.6647, 0.1139, 0.9362], ["O", 0.8376, 0.161, 0.9615], ["O", 0.3004, 0.6561, 0.9626], ["O", 0.3065, 0.1166, 0.8885], ["O", 0.1466, 0.1837, 0.7124], ["O", 0.6465, 0.8007, 0.629], ["O", 0.2633, 0.8649, 0.6974], ["O", 0.3192, 0.5272, 0.7625], ["B", 0.7106, 0.7418, 0.6438], ["O", 0.5105, 0.5271, 0.8133], ["O", 0.4957, 0.3106, 0.6654], ["B", 0.8609, 0.5556, 0.8914], ["O", 0.5087, 0.4172, 0.7702], ["In", 0.3195, 0.4997, 0.9401], ["O", 0.5517, 0.985, 0.6312], ["O", 0.5407, 0.6992, 0.8723], ["O", 0.6409, 0.9749, 0.9013], ["O", 0.8936, 0.3576, 0.7039], ["O", 0.3164, 0.5224, 0.7135], ["O", 0.2689, 0.132, 0.6778], ["B", 0.5299, 0.1016, 0.8546], ["B", 0.109, 0.981, 0.7524], ["O", 0.5716, 0.242, 0.8591], ["O", 0.7482, 0.2656, 0.9068], ["In", 0.7701, 0.7322, 0.8697], ["In", 0.8185, 0.4941, 0.7114], ["O", 0.0382, 0.9974, 0.9627], ["O", 0.8272, 0.6943, 0.7021], ["O", 0.6167, 0.4158, 0.7192], ["O", 0.1674, 0.7499, 0.9021], ["In", 0.0106, 0.1919, 0.935], ["B", 0.2267, 0.5125, 0.7391], ["B", 0.2662, 0.1907, 0.7031], ["O", 0.4798, 0.97, 0.9568], ["B", 0.4574, 0.6304, 0.8943], ["O", 0.6618, 0.1008, 0.7764], ["O", 0.9785, 0.9586, 0.7456], ["O", 0.3684, 0.1871, 0.9615], ["B", 0.6717, 0.0929, 0.6467], ["O", 0.6657, 0.1174, 0.6736], ["O", 0.0065, 0.8649, 0.6724], ["O", 0.2014, 0.993, 0.7302]]}, "definitions": "The barrier for holes is the channel's valence edge less the insulator's, and that for electrons is the insulator's conduction edge less the channel's. By our own rule, the glass's valence edge passes over one filled level for every 20 anions, which in oxides usually puts it 0.2 to 0.7 eV under the highest, and with nitrogen can put it further. Its conduction edge passes over up to as many empty levels that are spread over fewer than ten atoms.", "run_times": ["r²SCAN and HSE06 on the channel's crystal (4 atoms): 11 s on 16 vCPUs (Intel Xeon).", "melt, quench and vibrations of the glass with PET-MAD, 6 runs (125 atoms): 3,829 to 4,090 s each on 4 vCPUs (AMD EPYC).", "r²SCAN relaxation of the glass in the DFT code, 6 runs (125 atoms): 178 to 746 s each on 16 vCPUs (AMD EPYC).", "levels of the glass in the DFT code, once with HSE06 and twice with dielectric-dependent PBE0, 6 runs (125 atoms): 218 to 425 s each on 16 vCPUs (AMD EPYC, Intel Xeon).", "melt and quench of the insulator on the channel with PET-MAD, 10 runs (312 atoms): 775 to 1,679 s each on 16 vCPUs (AMD EPYC, Intel Xeon).", "r²SCAN relaxation of the stack in the DFT code, 10 runs (402 atoms): 440 to 1,027 s each on 16 vCPUs (AMD EPYC, Intel Xeon)."]}